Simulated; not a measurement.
{"step": "Al(N(CH3)2)(C2H5)* → Al(C2H5)* + N(CH3)2*", "face": "D0₂₃-ZrAl₃(110)", "about": "Part of a network of reactions for the thermal atomic layer deposition of ZrAl3 on itself. The slab was cut from the crystal at rev-vdW-DF2's lattice (a = 4.007, c = 17.296 Å), and is 8.6 Å thick, with its lowest 57% of atoms held and Al outermost. In rev-vdW-DF2 it had the lowest surface energy of 26 endings of 5 low-index faces that aren't polar, each in its smallest cell, at chemical potentials midway between those of the film's equilibria with its two neighbouring solids. In rev-vdW-DF2's tests of this slab with Cl, CO and an adatom, a finer k-mesh than the energies' moved an energy of adsorption by up to 0.03 eV (1.9%), a wider cell (where the site was the same) by 0.01 eV (0.7%), and more held layers by 0.05 eV (3.6%), where the percentages are of those energies' mean size. The film is taken to be this form of the crystal, though it may grow in another, or be amorphous.", "method": "Plane-wave PAW DFT in our DFT code. rev-vdW-DF2 made the structures and vibrations, from starts that learned potentials proposed, and r²SCAN+rVV10, optB88-vdW and RPBE are single points on those structures. optB88-vdW is close kin to rev-vdW-DF2, so their agreement shows little, and RPBE has no dispersion, so it binds large fragments too weakly. A star marks what is adsorbed. Each fragment is alone in its cell on a clean face, where a film that grows is crowded and rough. Energies are electronic, with no zero-point energy unless they say so. The slab is Al66Zr18, with its lowest 48 atoms held, in a cell of 1.47 nm² by 27.5 Å, with a dipole correction. Its k-mesh is 2×2 shifted for structures and 3×3 shifted for energies, which are extrapolated from a Gaussian smearing of 0.2 eV. Each energy had a search for lower electronic states. rev-vdW-DF2's also tested for a magnet, and the other methods have spin only where it found one. Wavenumbers are with the slab held still, so by the reduced mass the stretch of a bond to one of its atoms is too low, by up to about half where that atom is much the lighter. Reactants and products are each at their lowest found, and apart, from runs that aren't among those timed here. Atoms count as bonded within 1.22 times the sum of their covalent radii plus 0.1 Å, and hollows of different stacking aren't told apart.", "search": "The learned potential PET-MAD began 18 scans and 40 guesses with the bonds half made, and refined the lowest, which it also tried at 24 other places. Another learned potential climbed from 32 copies of the lowest tops. DFT tried 3 of the lowest paths, and a lower one may exist. Moves between sites and conformers are taken to be faster than the step. One calculator jumped between all these structures, which is the likely cause of any warning on its trajectory's energy.", "known_errors": ["Against 15 barriers of small molecules on Ru, Rh, Ir and NiAl, derived from measurements (three are those of functionals that match molecular beams, one of them RPBE), the mean absolute error was 0.41 eV (46% of the mean size) in rev-vdW-DF2, 0.50 (55%) in r²SCAN+rVV10, 0.35 (39%) in optB88-vdW and 0.16 (18%) in RPBE. On average rev-vdW-DF2 put the 7 from the gas 0.56 eV (77%) too low, the 5 splittings on the surface 0.29 eV (31%) too low and the 3 recombinations 0.28 eV (22%) too high. In rev-vdW-DF2, 29 differences between them of over 0.2 eV (0.87 on average) were 58% off, and 86% had the right sign. So rev-vdW-DF2 missed our pass mark (0.2 eV and 25%, with differences under 50% off and 85% right in sign). RPBE met it. Trends between faces are barely tested. No measured case had a halogen, a precursor or a large ligand, or was on Mo or a silicide.", "In all 26 whole reactions that were checked against tabulated enthalpies (of metal halides, carbonyls and RuO₄), all four methods put the way from the gaseous precursor to the film too far uphill, by a mean 1.6 to 1.9 eV a molecule (47% to 57% of the mean size). Their spread doesn't show this error, and how it's shared among the steps is unknown.", "A random 162 steps were searched again on PET-MAD alone, about three times as hard and from another seed. In rev-vdW-DF2 its top was over 0.1 eV lower (about 14% of a typical barrier) in 24, and that much higher in 11. Only 10 of the lower ones were converged saddles that lead to the products, and those were at most 0.5 eV lower.", "As a test of the program alone, VASP made r²SCAN+rVV10 single points on the same structures for 1099 steps of smaller fragments without spin. Its barriers differed from our DFT code's by a mean 0.004 eV (0.6% of their mean size), and by at most 0.03."], "outcome": "The top is a saddle that was converged on DFT's forces, with a negative curvature along its mode. DFT relaxations from its two sides gave the structures before and after it. Those could stop at 0.05 eV/Å, so either may be a shelf and no true minimum.", "top_above_the_reactants_eV": {"rev-vdW-DF2": 0.72, "r²SCAN+rVV10": 0.78, "optB88-vdW": 0.73, "RPBE": 0.56, "range": "0.22 eV, 32% of their mean size (0.06 eV without RPBE)"}, "reaction_energy_eV": {"rev-vdW-DF2": -0.08, "r²SCAN+rVV10": -0.17, "optB88-vdW": -0.03, "RPBE": -0.25, "range": "0.22 eV, 166% of their mean size (0.14 eV without RPBE)", "signs": "too near zero to tell"}, "rates": {"about": "By transition-state theory, at kT/h over the highest in free energy of the top and the two sides, with no tunnelling, diffusion or count of equivalent paths. Where two fragments meet, a constant is per site, and is to be multiplied by both coverages. The adsorbate's atoms vibrate harmonically on a rigid slab, with imaginary modes and those under 50 cm⁻¹ raised to that, which understates the entropy of what is loosely bound.", "°C": [200, 300, 400], "forward": {"rev-vdW-DF2_zero_point_change_to_the_top_eV": -0.04, "rev-vdW-DF2_prefactor_over_the_top_at_300_°C_per_s": "2.8e+13", "log10_rate_constant_per_s": {"rev-vdW-DF2": [6.1, 7.5, 8.4], "r²SCAN+rVV10": [5.5, 7.0, 8.0], "optB88-vdW": [6.0, 7.4, 8.3], "RPBE": [7.9, 8.9, 9.6], "range": [2.4, 1.9, 1.6], "range_without_RPBE": [0.6, 0.5, 0.4]}}, "backward": {"rev-vdW-DF2_zero_point_change_to_the_top_eV": -0.04, "rev-vdW-DF2_prefactor_over_the_top_at_300_°C_per_s": "1.6e+13", "log10_rate_constant_per_s": {"rev-vdW-DF2": [5.0, 6.4, 7.5], "r²SCAN+rVV10": [3.5, 5.2, 6.4], "optB88-vdW": [5.5, 6.8, 7.8], "RPBE": [4.9, 6.4, 7.4], "range": [2.0, 1.6, 1.4], "range_without_RPBE": [2.0, 1.6, 1.4]}}}, "in_rev-vdW-DF2": {"apart": {"Al(N(CH3)2)(C2H5)*": "Al to 4 Al and 1 Zr; N to 1 Al", "Al(C2H5)*": "Al to 5 Al", "N(CH3)2*": "N to 2 Al"}, "along_the_path": {"before": {"eV_against_the_top_on_the_structures_mesh": -0.64, "parting_Al1–N13_Å": 2.0, "bonded": "Al to 2 Al and 1 Zr; N to 1 Al"}, "top": {"eV_against_the_top_on_the_structures_mesh": 0.0, "parting_Al1–N13_Å": 3.1, "bonded": "Al to 3 Al and 1 Zr; N to 1 Al"}, "after": {"eV_against_the_top_on_the_structures_mesh": -0.75, "parting_Al1–N13_Å": 4.1, "bonded": "Al to 3 Al and 1 Zr; N to 2 Al"}}, "at_the_top": {"bonds_to_the_slab_Å": {"Al1–Zr(s)": [2.71], "Al1–Al(s)": [2.77, 2.9, 2.95], "N13–Al(s)": [1.86]}, "own_bonds_Å": {"Al1–C2": 1.98, "C2–C5": 1.54, "C9–N13": 1.46, "N13–C14": 1.45}, "bader_charge_e": -0.81, "bader_charges_e": {"Al1": 0.67, "C2": -0.67, "C5": 0.03, "C9": 0.33, "N13": -1.38, "C14": 0.33}, "work_function_eV": {"clean": 4.21, "with_it": 3.96}, "d_band_centre_of_the_bonded_atoms_when_clean_eV": 1.24, "largest_move_of_a_slab_atom_Å": 0.19, "wavenumbers_cm-1": "113i 46 48 64 85 106 113 138 141 179 217 224 235 263 279 282 489 576 593 895 928 939 976 1041 1069 1112 1139 1159 1207 1227 1363 1385 1391 1408 1411 1424 1439 1442 1451 1462 2845 2858 2879 2890 2914 2916 2951 2959 2973 2981 2985", "structure_Å": "Al1 0.00 0.00 1.19; C2 -0.56 0.08 3.09; H3 0.30 -0.23 3.72; H4 -1.33 -0.70 3.23; C5 -1.10 1.45 3.54; H6 -1.40 1.45 4.60; H7 -1.98 1.75 2.95; H8 -0.35 2.25 3.41; C9 3.66 -0.72 2.86; H10 4.63 -0.32 3.23; H11 3.04 -0.92 3.75; H12 3.86 -1.68 2.36; N13 3.00 0.20 1.95; C14 2.73 1.48 2.59; H15 2.22 2.17 1.90; H16 3.66 1.98 2.94; H17 2.10 1.35 3.49; Zr(s) 0.33 0.25 -1.49; Al(s) 2.75 -0.27 0.17; Al(s) 0.87 -2.36 0.03; Al(s) -2.32 0.81 -0.33"}}, "run_times": ["a search for a fragment's poses with the learned potential PET-MAD (101 atoms): 962 s on 16 vCPUs (AMD EPYC).", "a search for a step's saddles with the learned potential PET-MAD (101 atoms): 949 s on 16 vCPUs (Intel Xeon).", "rev-vdW-DF2 search for a saddle and its ends in our DFT code, with the learned potential PET-MAD choosing the steps (101 atoms): 762 s on 16 vCPUs (AMD EPYC).", "rev-vdW-DF2 relaxation of a slab in our DFT code (84 atoms): 34 s on 16 vCPUs (Intel Xeon).", "rev-vdW-DF2 single point on a slab in our DFT code, with a search for lower electronic states, 3 runs (84 to 101 atoms): 20 to 343 s each on 16 vCPUs (AMD EPYC).", "r²SCAN+rVV10 single point on a slab in our DFT code, with a search for lower electronic states, 2 runs (84 to 101 atoms): 112 to 275 s each on 16 vCPUs (AMD EPYC, Intel Xeon).", "optB88-vdW single point on a slab in our DFT code, with a search for lower electronic states, 2 runs (84 to 101 atoms): 71 to 101 s each on 16 vCPUs (AMD EPYC, Intel Xeon).", "RPBE single point on a slab in our DFT code, with a search for lower electronic states, 2 runs (84 to 101 atoms): 30 to 44 s each on 16 vCPUs (AMD EPYC).", "searches for saddles and their ends with a learned potential, and not DFT (101 atoms): 32 s on one shared H100.", "rev-vdW-DF2 force constants of an adsorbate by finite differences in our DFT code, 3 runs (101 atoms): 570 to 1,281 s each on 16 vCPUs (AMD EPYC, Intel Xeon)."]}